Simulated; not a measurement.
{"formula": "ZnS", "space_group": "P3m1", "property": "orbital make-up of the electronic states", "method": {"name": "r²SCAN, with Löwdin's projections of the states", "program": "our DFT code", "known_error": "In our tests on 61 crystals, our DFT code and VASP agreed within 0.05 eV on a centre and 1 point on a share nine times in ten, but another choice of orbitals often changes a share by 10 to 60% of itself, and typically moves a centre by 0.1 eV, or by 0.3 for an early metal's d and 0.7 for a metal's p."}, "notes": ["Our DFT code projects the states on free atoms' orbitals, made orthogonal by Löwdin's method, and our own script averages over energy, so counts and shares are approximate.", "A shell's centre is the mean energy of the middle 80% of its filled states, over all its element's atoms, and its marks are the means around their 10% and 90% points. Its count includes its share of the bonds, so a formally empty shell has one too.", "In our tests against measurement (in arXiv:1505.05245 and arXiv:2007.11150), r²SCAN put the d states of Zn and Cd 1.6 to 3.2 eV too high.", "Energies are from the valence-band top, and states are counted down to −17 eV. A shell may have gaps between its marks, so its centre is a mean and needn't be a level. Weight in a distant band can pull a mark far out, and the centre too.", "The shares of the highest filled and the lowest empty state are means over any states that are degenerate with them. Those within 0.3 eV can differ, since a flatter band nearby can outweigh that state.", "The remaining notes are on the crystal's structure and ground state.", "The gap in r²SCAN is typically 20 to 30% too narrow, by our tests."], "caution": "Some of these results are doubtful; see the notes after them.", "values": {"filled_shells": {"Zn 3d": {"electrons_per_atom": 10.0, "centre_eV": -6.13, "lower_mark_eV": -6.5, "upper_mark_eV": -5.2}, "S 3p": {"electrons_per_atom": 5.2, "centre_eV": -2.62, "lower_mark_eV": -5.8, "upper_mark_eV": -0.8}}, "shares_within_0.3_eV_of_the_valence_band_top_percent": {"S 3p": 88, "Zn 3d": 10, "the rest": 2}, "shares_within_0.3_eV_of_the_conduction_band_bottom_percent": {"S 3p": 5, "the rest": 95}, "shares_of_the_highest_filled_state_percent": {"S 3p": 89, "Zn 3d": 10, "the rest": 1}, "shares_of_the_lowest_empty_state_percent": {"the rest": 100}}, "structure": {"cell": {"a": 3.81, "c": 62.266}, "sites": [["Zn", "1a", 0, 0, 0], ["Zn", "1a", 0, 0, 0.1001], ["Zn", "1a", 0, 0, 0.2002], ["Zn", "1a", 0, 0, 0.3501], ["Zn", "1a", 0, 0, 0.5001], ["Zn", "1a", 0, 0, 0.6501], ["Zn", "1a", 0, 0, 0.8], ["Zn", "1b", "1/3", "2/3", 0.1501], ["Zn", "1b", "1/3", "2/3", 0.3001], ["Zn", "1b", "1/3", "2/3", 0.45], ["Zn", "1b", "1/3", "2/3", 0.5501], ["Zn", "1b", "1/3", "2/3", 0.7], ["Zn", "1b", "1/3", "2/3", 0.8499], ["Zn", "1b", "1/3", "2/3", 0.95], ["Zn", "1c", "2/3", "1/3", 0.0501], ["Zn", "1c", "2/3", "1/3", 0.2501], ["Zn", "1c", "2/3", "1/3", 0.4001], ["Zn", "1c", "2/3", "1/3", 0.6001], ["Zn", "1c", "2/3", "1/3", 0.75], ["Zn", "1c", "2/3", "1/3", 0.9], ["S", "1a", 0, 0, 0.0626], ["S", "1a", 0, 0, 0.1627], ["S", "1a", 0, 0, 0.3126], ["S", "1a", 0, 0, 0.4625], ["S", "1a", 0, 0, 0.6126], ["S", "1a", 0, 0, 0.7625], ["S", "1a", 0, 0, 0.9625], ["S", "1b", "1/3", "2/3", 0.1126], ["S", "1b", "1/3", "2/3", 0.2626], ["S", "1b", "1/3", "2/3", 0.4125], ["S", "1b", "1/3", "2/3", 0.5126], ["S", "1b", "1/3", "2/3", 0.6626], ["S", "1b", "1/3", "2/3", 0.8125], ["S", "1b", "1/3", "2/3", 0.9126], ["S", "1c", "2/3", "1/3", 0.0125], ["S", "1c", "2/3", "1/3", 0.2127], ["S", "1c", "2/3", "1/3", 0.3626], ["S", "1c", "2/3", "1/3", 0.5626], ["S", "1c", "2/3", "1/3", 0.7125], ["S", "1c", "2/3", "1/3", 0.8625]], "relaxed_in": "r²SCAN", "starting_structure": "a calculated one from the Materials Project"}, "ground_state": {"method": "r²SCAN", "program": "our DFT code", "energy_above_hull_meV_per_atom": 0, "magnetic_order": "none"}, "notes_on_the_results": {"notes": ["The rest of the states lies in shells that aren't named, such as most elements' outer s, or in no orbital, as between the atoms. At the conduction-band bottom it is so large that the named shells are a poor description. Most metals' empty p shells aren't projected on, so their neighbours' counts and shares take in part of that weight."]}, "run_times": {"this_property": ["Our DFT code, r²SCAN single point with density of states (40 atoms, 192 k-points, 867-point k-mesh for the density of states): 5.3 min on 16 vCPUs (AMD EPYC)."]}}